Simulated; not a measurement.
{"formula": "NbMnPt6", "space_group": "P4/mmm", "property": "plasma frequency and Fermi velocity", "method": {"name": "r²SCAN", "program": "The DFT code and BoltzTraP2 26.3.1", "known_error": "In our tests on 28 metals, its plasma frequencies missed the measured ones by 13% in the median and were mostly too high, most of all in the magnets Fe and FeSn, at 1.7 and 2.6 times the measured."}, "notes": ["BoltzTraP2 interpolated the bands from 405 irreducible k-points. The sums over the Fermi surface are at 300 K, without spin–orbit coupling. The plasma frequency is Drude's, unscreened. All electrons are taken to have one mean free path λ, which isn't calculated. Correlations that make electrons heavier are left out.", "These are the figures of the magnetic order that is given, and can change much with that order.", "The remaining notes are on the crystal's structure and ground state.", "r²SCAN can give a metal moments that are too large, or that the real one lacks, and can choose the wrong order."], "caution": "The crystal's structure or ground state is in some doubt; see the notes after the results.", "values": {"plasma_frequency_eV": 3.45, "rms_fermi_velocity_1e5_m_per_s": 3.77, "resistivity_times_mean_free_path_1e-16_ohm_m2": 17.8, "lowest_plasma_frequency_eV": 3.18, "highest_plasma_frequency_eV": 3.58, "resistivity_times_mean_free_path_along_best_axis_1e-16_ohm_m2": 17.1, "resistivity_times_mean_free_path_along_worst_axis_1e-16_ohm_m2": 19.3, "spin_polarisation_of_current_percent": -2}, "structure": {"cell": {"a": 3.956, "c": 7.845}, "sites": [["Nb", "1a", 0, 0, 0], ["Mn", "1b", 0, 0, 0.5], ["Pt", "1c", 0.5, 0.5, 0], ["Pt", "1d", 0.5, 0.5, 0.5], ["Pt", "4i", 0, 0.5, 0.2469]], "relaxed_in": "r²SCAN", "starting_structure": "a calculated one from the Alexandria database"}, "ground_state": {"method": "r²SCAN", "program": "dft", "energy_above_hull_meV_per_atom": 0, "magnetic_order": "ferromagnetic", "kind_of_order_is_decided_in_this_method": false}, "notes_on_the_results": {"notes": ["The plasma frequency is 3.58 eV in the ab plane and 3.18 along c, with a root mean square of 3.45.", "The resistivity times λ is 17.1 × 10⁻¹⁶ Ω m² in the ab plane and 19.3 along c, with a harmonic mean of 17.8.", "The mean plasma frequency is 2.41 eV for the majority spin and 2.47 eV for the minority spin, which add in squares. In these sums the two spins have 0.27 and 0.23 states per eV and atom, with root-mean-square velocities of 3.58 and 3.97 × 10⁵ m/s. With one relaxation time, the current's spin polarisation is 2%, in favour of the minority spin.", "The remaining notes are on the crystal's structure and ground state.", "The magnetic order is undecided, since the lowest states are too close to rank with confidence."]}, "run_times": {"this_property": ["r²SCAN single point with band energies, 5 runs (8 atoms, 800 k-points, spin-polarised): from 17 s (bands at 72 k-points) to 34 s (bands at 405 k-points) on 16 vCPUs (AMD EPYC), summing to 2.0 min.", "BoltzTraP2, band interpolation and Boltzmann transport, 3 runs (8 atoms, 16 bands): from 12 s (72 irreducible k-points) to 17 s (168 irreducible k-points) on 4 vCPUs (AMD EPYC), summing to 45 s.", "Together these used 35 vCPU-minutes."]}}